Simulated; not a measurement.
{"material": "amorphous Hf₀.₉Zr₀.₁O₂ on monolayer WS₂", "family": "amorphous insulators on monolayer channels", "design": {"channel": "WS2", "host": "Hf", "guest": "Zr", "share": 0.1, "nitrogen": 0}, "what": "one cell of amorphous Hf₀.₉Zr₀.₁O₂", "formula": "Hf30Zr3O66", "method": "Quenched from the melt with the learned potential PET-MAD, which also gave the vibrations, and relaxed with its cell in r²SCAN (our DFT code). The gap with vibrations is from one snapshot, so its difference from the gap at rest is noisy. A gap is at Γ. It passes over one filled level for every 20 anions, and up to as many empty ones that are spread over fewer than ten atoms. The optical permittivity is from r²SCAN in VASP.", "check_against_measurements": {"summary": "This method failed its check, against 20 barriers for holes by photoemission on MoS₂ and WS₂ of one or more layers. A change of insulator was 1.31 eV off (root mean square), where 0.5 was allowed and predicting no change gives 1.28. The values were 1.0 eV off, and the worst, one each of TiO₂ and ZnO, 2.5 eV. Three changes of channel on silica were 0.95 eV off, against 0.57. Six conduction edges by internal photoemission were from 0.4 eV too low to 1.4 eV too high. These figures are from before hydrogen was tethered to the anions in the melt. The channel's gap, which the barrier for electrons subtracts, is unchecked, as are the density, the permittivity and the bonds.", "properties": {}}, "caveats": ["By our own rule, a cell is partly crystallised if its cations' strongest Bragg peak is over half a perfect crystal's. Glassy ones have 0.15 to 0.4 of it, and some lie between.", "The hybrid's gaps of these glasses can miss those of real films by about 2 eV either way. Silica's is 9.9 eV against a measured 8.9 (Afanas'ev and Stesmans, 2000)."], "quench_ps": 13.8, "partly_crystallised": false, "density_g_cm3": 8.143, "optical_permittivity_zz": 3.952, "gap_ev": {"r2scan": 4.654, "hse06": 5.733, "dielectric_dependent_pbe0": 6.52, "dielectric_dependent_pbe0_with_vibrations": 6.217}, "cations": {"Hf": {"anions_around": 6.367, "median_bond_angstrom": 2.101}, "Zr": {"anions_around": 6.333, "median_bond_angstrom": 2.094}}, "largest_force_left_ev_angstrom": 0.031, "structure_from_learned_potential": {"lattice_angstrom": [[11.124, 0.0, 0.0], [0.0, 11.124, 0.0], [0.0, 0.0, 11.124]], "sites_fractional": [["O", 0.4771, 0.299, 0.8244], ["O", 0.3371, 0.4108, 0.655], ["O", 0.0819, 0.3694, 0.5404], ["Hf", 0.7164, 0.382, 0.3437], ["Hf", 0.5861, 0.8924, 0.4545], ["O", 0.2143, 0.6091, 0.6188], ["Hf", 0.0695, 0.7201, 0.6456], ["Hf", 0.7963, 0.0638, 0.0087], ["O", 0.6056, 0.8339, 0.642], ["O", 0.665, 0.7343, 0.4096], ["Hf", 0.4321, 0.7527, 0.9531], ["O", 0.9608, 0.8674, 0.7006], ["O", 0.517, 0.7272, 0.1031], ["Hf", 0.3274, 0.0383, 0.4606], ["O", 0.5429, 0.2907, 0.3518], ["O", 0.2452, 0.6931, 0.2875], ["O", 0.6522, 0.1517, 0.9219], ["Zr", 0.2166, 0.5118, 0.2485], ["O", 0.1322, 0.9294, 0.8377], ["O", 0.2913, 0.0306, 0.6563], ["Hf", 0.2267, 0.0026, 0.9656], ["Hf", 0.662, 0.6049, 0.5235], ["O", 0.4018, 0.221, 0.5379], ["O", 0.9883, 0.5455, 0.6463], ["O", 0.7599, 0.2148, 0.4074], ["O", 0.4873, 0.8538, 0.2929], ["O", 0.5071, 0.0599, 0.4154], ["O", 0.1793, 0.9373, 0.1291], ["Hf", 0.0962, 0.7971, 0.3667], ["O", 0.5265, 0.6436, 0.8381], ["Hf", 0.4041, 0.2707, 0.2373], ["O", 0.0199, 0.7372, 0.0416], ["Hf", 0.8295, 0.024, 0.6759], ["O", 0.2503, 0.9172, 0.3444], ["Hf", 0.9131, 0.5906, 0.1443], ["Hf", 0.3643, 0.2141, 0.7209], ["Hf", 0.4389, 0.927, 0.7078], ["O", 0.7849, 0.7108, 0.1552], ["O", 0.3684, 0.0709, 0.8659], ["Hf", 0.8764, 0.5382, 0.8105], ["O", 0.8793, 0.2124, 0.9572], ["O", 0.2773, 0.7089, 0.0378], ["Hf", 0.035, 0.0476, 0.1693], ["Hf", 0.1496, 0.4321, 0.6969], ["Hf", 0.8469, 0.054, 0.3719], ["Hf", 0.9837, 0.5177, 0.4543], ["O", 0.0754, 0.417, 0.3254], ["O", 0.7924, 0.9438, 0.8437], ["O", 0.819, 0.7116, 0.8831], ["O", 0.8081, 0.4862, 0.467], ["O", 0.6493, 0.9602, 0.0734], ["O", 0.1617, 0.1216, 0.5134], ["O", 0.5245, 0.0906, 0.6815], ["O", 0.9436, 0.0284, 0.5307], ["O", 0.9285, 0.5283, 0.9793], ["O", 0.0213, 0.6316, 0.293], ["Hf", 0.3328, 0.8322, 0.2041], ["Hf", 0.1438, 0.2609, 0.4002], ["O", 0.303, 0.3964, 0.3872], ["O", 0.1921, 0.2565, 0.7668], ["Hf", 0.5139, 0.0547, 0.9847], ["O", 0.0133, 0.3961, 0.8147], ["O", 0.0456, 0.6802, 0.8213], ["O", 0.1441, 0.8565, 0.5429], ["O", 0.743, 0.4258, 0.8243], ["O", 0.3436, 0.7755, 0.7734], ["O", 0.8504, 0.0873, 0.182], ["O", 0.596, 0.3399, 0.6], ["O", 0.4894, 0.578, 0.5845], ["O", 0.1282, 0.1467, 0.0151], ["O", 0.9555, 0.9729, 0.0152], ["O", 0.3848, 0.9199, 0.0396], ["O", 0.5389, 0.885, 0.8671], ["O", 0.7175, 0.9402, 0.3169], ["O", 0.9887, 0.9225, 0.2995], ["O", 0.9839, 0.1101, 0.747], ["O", 0.9875, 0.7019, 0.4876], ["Hf", 0.031, 0.2277, 0.875], ["Hf", 0.9575, 0.8356, 0.8945], ["O", 0.7485, 0.1819, 0.6768], ["O", 0.4544, 0.1628, 0.1081], ["O", 0.114, 0.5051, 0.1048], ["O", 0.2466, 0.5316, 0.8413], ["Hf", 0.6039, 0.1698, 0.5261], ["O", 0.7147, 0.0115, 0.5272], ["Hf", 0.1367, 0.6153, 0.9704], ["Hf", 0.4482, 0.4054, 0.5017], ["Zr", 0.6703, 0.7581, 0.795], ["Hf", 0.1014, 0.0063, 0.6438], ["O", 0.2817, 0.166, 0.3147], ["O", 0.0218, 0.165, 0.3094], ["O", 0.3424, 0.4168, 0.1608], ["O", 0.4161, 0.8869, 0.5322], ["Hf", 0.6496, 0.2854, 0.7878], ["O", 0.8137, 0.4524, 0.2179], ["O", 0.7473, 0.6312, 0.6822], ["Zr", 0.652, 0.8164, 0.1942], ["Hf", 0.3692, 0.5998, 0.7202], ["O", 0.5855, 0.4964, 0.3978]]}, "structure_after_r2scan": {"lattice_angstrom": [[11.059, -0.152, -0.061], [-0.152, 10.956, 0.131], [-0.061, 0.131, 11.254]], "sites_fractional": [["O", 0.4789, 0.3057, 0.8155], ["O", 0.3338, 0.4094, 0.6494], ["O", 0.0799, 0.3702, 0.5392], ["Hf", 0.7108, 0.3883, 0.3377], ["Hf", 0.5823, 0.8907, 0.4563], ["O", 0.2154, 0.6109, 0.6198], ["Hf", 0.0746, 0.7237, 0.6464], ["Hf", 0.7976, 0.0597, 0.0074], ["O", 0.6095, 0.847, 0.6514], ["O", 0.6708, 0.7358, 0.4239], ["Hf", 0.4305, 0.7385, 0.9604], ["O", 0.9629, 0.8685, 0.7016], ["O", 0.5349, 0.7169, 0.095], ["Hf", 0.3233, 0.0371, 0.4667], ["O", 0.5397, 0.2916, 0.3461], ["O", 0.2411, 0.6933, 0.295], ["O", 0.6498, 0.1471, 0.9201], ["Zr", 0.222, 0.5142, 0.2405], ["O", 0.1326, 0.9367, 0.8432], ["O", 0.2921, 0.0311, 0.6592], ["Hf", 0.2295, 0.0069, 0.9697], ["Hf", 0.6674, 0.5957, 0.5284], ["O", 0.4025, 0.223, 0.5349], ["O", 0.9874, 0.545, 0.6466], ["O", 0.7587, 0.2199, 0.4007], ["O", 0.4874, 0.842, 0.2929], ["O", 0.5016, 0.0589, 0.4148], ["O", 0.1801, 0.9399, 0.1329], ["Hf", 0.0937, 0.8004, 0.3683], ["O", 0.5238, 0.6386, 0.8389], ["Hf", 0.4023, 0.2648, 0.2315], ["O", 0.0303, 0.7351, 0.0365], ["Hf", 0.8241, 0.0204, 0.6717], ["O", 0.2519, 0.919, 0.3459], ["Hf", 0.9156, 0.5926, 0.1413], ["Hf", 0.3632, 0.2159, 0.7172], ["Hf", 0.4408, 0.9282, 0.7134], ["O", 0.7959, 0.7209, 0.1565], ["O", 0.3721, 0.0695, 0.8669], ["Hf", 0.8779, 0.5393, 0.809], ["O", 0.8788, 0.2129, 0.9543], ["O", 0.2798, 0.6828, 0.0524], ["Hf", 0.0354, 0.0514, 0.1695], ["Hf", 0.1483, 0.4316, 0.6938], ["Hf", 0.8464, 0.0596, 0.3695], ["Hf", 0.9856, 0.5203, 0.4542], ["O", 0.0766, 0.4254, 0.327], ["O", 0.7919, 0.9398, 0.8434], ["O", 0.8206, 0.7075, 0.8853], ["O", 0.8092, 0.486, 0.4616], ["O", 0.6503, 0.9578, 0.0778], ["O", 0.1626, 0.1289, 0.5164], ["O", 0.5257, 0.0992, 0.6823], ["O", 0.9404, 0.0325, 0.5307], ["O", 0.9328, 0.528, 0.9768], ["O", 0.0108, 0.6394, 0.2942], ["Hf", 0.3277, 0.8336, 0.2095], ["Hf", 0.144, 0.2664, 0.3992], ["O", 0.3022, 0.4007, 0.382], ["O", 0.1889, 0.2496, 0.763], ["Hf", 0.5147, 0.0459, 0.9891], ["O", 0.0199, 0.3989, 0.8199], ["O", 0.0478, 0.6804, 0.8197], ["O", 0.1447, 0.8677, 0.5444], ["O", 0.7467, 0.4189, 0.8208], ["O", 0.3424, 0.7729, 0.7758], ["O", 0.8519, 0.0882, 0.1778], ["O", 0.6016, 0.3472, 0.5894], ["O", 0.4918, 0.5788, 0.5845], ["O", 0.1304, 0.1504, 0.0163], ["O", 0.9556, 0.9696, 0.0177], ["O", 0.3805, 0.906, 0.0392], ["O", 0.5375, 0.8815, 0.8735], ["O", 0.7139, 0.9432, 0.3172], ["O", 0.9881, 0.9266, 0.302], ["O", 0.9773, 0.1108, 0.7472], ["O", 0.9902, 0.7042, 0.4905], ["Hf", 0.0312, 0.2261, 0.8748], ["Hf", 0.9609, 0.8356, 0.8947], ["O", 0.7499, 0.1816, 0.6706], ["O", 0.4448, 0.1498, 0.1086], ["O", 0.1033, 0.4992, 0.1109], ["O", 0.2498, 0.5275, 0.8412], ["Hf", 0.6043, 0.1737, 0.5206], ["O", 0.7113, 0.0153, 0.5215], ["Hf", 0.1324, 0.6008, 0.9671], ["Hf", 0.4458, 0.4092, 0.4971], ["Zr", 0.671, 0.7603, 0.8005], ["Hf", 0.0986, 0.015, 0.6471], ["O", 0.2769, 0.1674, 0.3159], ["O", 0.0204, 0.1688, 0.3081], ["O", 0.3396, 0.4121, 0.1553], ["O", 0.4148, 0.8853, 0.5395], ["Hf", 0.6494, 0.2779, 0.7823], ["O", 0.804, 0.4569, 0.2087], ["O", 0.7472, 0.635, 0.686], ["Zr", 0.6563, 0.8118, 0.1994], ["Hf", 0.3739, 0.5979, 0.7211], ["O", 0.5822, 0.5028, 0.3931]]}, "run_times": ["r²SCAN and HSE06 on the channel in our DFT code, 2 runs (3 to 12 atoms): 22 to 28 s each on 16 vCPUs (AMD EPYC, Intel Xeon).", "melt, quench and vibrations of the glass with PET-MAD, 6 runs (99 atoms): 1,699 to 2,197 s each on 4 vCPUs (AMD EPYC).", "r²SCAN relaxation of the glass in our DFT code, 6 runs (99 atoms): 256 to 1,039 s each on 16 vCPUs (AMD EPYC, Intel Xeon).", "levels of the glass in our DFT code, once with HSE06 and twice with dielectric-dependent PBE0, 6 runs (99 atoms): 452 to 1,726 s each on 16 vCPUs (AMD EPYC, Intel Xeon).", "melt and quench of the film with PET-MAD, 16 runs (123 atoms): 655 to 2,129 s each on 4 vCPUs (AMD EPYC, Intel Xeon).", "relaxation of the sheet on the film with PET-MAD and D3, 16 runs (159 atoms): 345 to 742 s each on 4 vCPUs (AMD EPYC, Intel Xeon).", "r²SCAN+rVV10 relaxation of the stack in our DFT code, 16 runs (159 atoms): 82 to 187 s each on 16 vCPUs (AMD EPYC, Intel Xeon)."]}